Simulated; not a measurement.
{"formula": "LiCaYBr6", "space_group": "P-31c", "property": "point defect", "of": {"defect": "Y vacancy"}, "method": {"name": "r²SCAN+rVV10 supercell at one k-point, searched from several starting structures in PBEsol, corrected for its size, and set against HSE06's band edges", "program": "VASP 6.6.1, with our DFT code for the band edges and the permittivity, and pydefect 0.10.1 for the correction"}, "notes": ["Charges from +3 to −3 were calculated, in a supercell of 54 atoms whose images lie 12.0 Å apart. There, at one mean-value k-point, away from Γ, VASP relaxed 46 defect structures with PBEsol, and then, with r²SCAN+rVV10, the best at each charge that the defect held. A relaxation stops, often at its first step in the second functional, once it is predicted to gain under 4 meV more in the first or 8 meV in the second, and that gain is counted. One that runs out of steps may have up to 50 meV left. The size correction (after Kumagai and Oba) uses a static permittivity of 8.3 to 8.7 by axis.", "The remaining notes are on the crystal's structure and ground state.", "The gap of a halide in r²SCAN+rVV10 is typically 25 to 35% too narrow, by our tests."], "caution": "Some of these results are doubtful; see the notes after them.", "values": {"stable_charges": null, "transition_levels": null, "formation_energy_with_fermi_level_at_valence_band_top_eV": null, "formation_energy_with_fermi_level_in_mid_gap_eV": null}, "structure": {"cell": {"a": 6.932, "c": 12.756}, "sites": [["Li", "2c", "1/3", "2/3", 0.25], ["Ca", "2b", 0, 0, 0], ["Y", "2d", "2/3", "1/3", 0.25], ["Br", "12i", 0.0074, 0.3499, 0.127]], "relaxed_in": "r²SCAN+rVV10", "starting_structure": "a calculated one from the Alexandria database"}, "ground_state": {"method": "r²SCAN+rVV10", "program": "our DFT code", "energy_above_hull_meV_per_atom": 9, "magnetic_order": "none"}, "notes_on_the_results": {"notes": ["The band edges are HSE06's, by our DFT code, 5.2 eV apart. Aligned by the mean electrostatic potential, HSE06's valence-band top lies 0.45 eV below r²SCAN+rVV10's, and its conduction-band bottom 0.31 eV above r²SCAN+rVV10's, whose gap is 4.46 eV with the supercell's settings. Unless it is said below, a deep level stays put while those edges move, so its depth changes by that edge's shift.", "The defect's levels aren't settled, since at a charge of +3 the whole cell rearranged. Started from the same rearrangement, the perfect supercell gains nothing that matters in PBEsol, so the rearrangement is the defect's own, and reaches too far for this cell.", "The study goes on without counting those runs of the defect, so none of the numbers below is settled. As the Fermi level rises through the gap, the defect's charge goes from +2 to +1, then 0, then −2, then −3. (+2/+1) lies 0.50 eV above the valence-band top and 4.72 eV below the conduction-band bottom. (+1/0) lies 0.94 eV above the valence-band top and 4.27 eV below the conduction-band bottom. (0/−2) isn't settled: it comes out 1.38 eV above the valence-band top and 3.84 eV below the conduction-band bottom, but would move towards the trapped hole's level by as much as that one is too deep, divided by its change of charge. The crossing (0/−3) doesn't depend on that, and lies 1.89 eV above the valence-band top. (−2/−3) lies 2.93 eV above the valence-band top and 2.29 eV below the conduction-band bottom: its hole traps itself on a pair of Br that were 4.08 Å apart. That comes from the closed shell's own orbital, counted from the band edge, which avoids the self-interaction that spreads such a carrier. This level moves with that edge, so HSE06's shift is no part of its depth.", "At a charge of −3, its 6 nearest Br (at first 2.79 Å away) move about 0.05 Å outwards. At a charge of 0, with one unpaired electron and 96% of the atoms' spin on two Br, one Br atom nearby moves 3.2 Å, into the empty site, and then has 2 Br at 2.52 Å. At a charge of +1, one Br atom nearby moves 3.6 Å, into the empty site, and then has 1 Li at 2.61 Å, 1 Br at 2.63 Å and 1 Ca at 2.90 Å, while 2 other Br atoms move 2.4 to 3.4 Å, and 6 atoms have between them formed 4 Br–Br bonds of 2.41 to 2.73 Å. At a charge of +2, with one unpaired electron and 85% of the atoms' spin on two Br, one Br atom nearby moves 3.5 Å, into the empty site, and then has 1 Br at 2.59 Å, 1 Li at 2.79 Å and 1 Ca at 2.92 Å, while 2 other Br atoms move 2.2 to 3.5 Å, and 6 atoms have between them formed 4 Br–Br bonds of 2.41 to 2.75 Å. At a charge of −2 the defect has the trapped hole. It is shared by two Br, which close from 4.08 to 2.98 Å and hold 47% of its orbital each.", "Formation energy, not settled: 2.97 eV with the Fermi level in mid-gap (3.99 eV at the valence-band top and −4.54 eV at the conduction-band bottom), under the conditions of growth that favour the defect most, with a chemical potential, counted from the element at 0 K, of −5.29 eV for Y, in equilibrium with Br₂ gas at 1000 K and 1 bar and solid YBr₃ (structure by analogy). Under the conditions that favour it least, it costs 4.76 eV more. Where the energy is below zero, the defect would form until it had moved the Fermi level. These energies put the crystal 9 meV per atom above its competing phases of other formulas, which is within the functional's error, so it is taken as level with them, which narrows the chemical potentials' range or fixes them.", "At a charge of −2 the defect can capture an electron from the conduction-band bottom, which frees 2.29 eV. Its luminescence isn't settled, since its levels aren't, so these numbers are only for information. The atoms then move, by 8.0 amu^½ Å in mass-weighted distance, and give 1.15 eV to phonons, so the emission peaks at 1.14 eV. Of that relaxation, 0.22 eV is the correction for the cell's size, mostly for the ions' polarisation beyond it. The motion and its forces are only those within the cell. By the forces that set off that motion, the phonons' mean energy is 22 meV, and so the Huang–Rhys factor is 52. That makes the band 0.38 eV wide at half its height in the cold, and 0.59 eV at 300 K. The two states' parabolas cross 0.28 eV up, which is the classical barrier to capture without light. Any error in HSE06's gap passes into these energies.", "At a charge of +3 at least one starting structure didn't settle, or rearranged the whole cell, and is left out. At a charge of −1 or above, the vacancy's holes can bond the anions around it in many ways. So further starting structures brought those anions together, or moved one towards the empty site. The most promising new structures, if any, were also relaxed in r²SCAN+rVV10, and count where it finds them clearly lower. A still lower one isn't ruled out.", "These further numbers aren't settled. A state at a charge of +3 isn't counted, since the whole cell rearranged. If it is counted, then by r²SCAN+rVV10's own states, at +3, +2, +1, 0, −1, −2 and −3, without the trapped one, (+3/+2) lies 0.25 eV above the valence-band top.", "At a charge of +1 and +2 it has in effect become Br on Y's site beside a vacancy of Br. No barrier to that change was calculated, so a plain vacancy may persist, with other levels. Only the nearest neighbours are listed, so longer bonds may be left out."], "on_the_method": {"known_error": "This sort of defect wasn't checked systematically, but donors' levels deeper than 0.1 eV were 0.4 eV from measured ones on average, and anion vacancies' 0.6 eV; formation energies were 0.5 eV off for Schottky and Frenkel pairs, nearly all in halides, and a like calculation of neutral oxygen vacancies was 0.8 eV off."}}, "run_times": {"this_property": ["Our DFT code, r²SCAN single point, 2 runs (18 atoms): 13 s (32 k-points) and 17 s (75 k-points) on 4 vCPUs (Intel Xeon).", "Our DFT code, r²SCAN single point with band energies (18 atoms, 32 k-points, bands at 25 k-points): 7 s on 16 vCPUs (Intel Xeon).", "Our DFT code, r²SCAN single point with band energies, 2 runs (18 atoms): 18 s (48 k-points, bands at 4 k-points) and 19 s (32 k-points, bands at 9 k-points) on 4 vCPUs (Intel Xeon).", "Our DFT code, HSE06 single point (18 atoms, 12 k-points): 29 s on 16 vCPUs (Intel Xeon).", "Our DFT code, r²SCAN DFPT Γ-point phonons, permittivity and Born charges with their ground state (18 atoms, 32 k-points, further k-points of its own for the field's response): 39 s on 16 vCPUs (Intel Xeon).", "pydefect, finite-size charge corrections, 58 runs: 1 to 3 s each on 4 vCPUs, summing to 2.1 min.", "Its runs, timed or not, include those on the perfect crystal, and any on an element, but not those behind its hull of competing phases."]}}